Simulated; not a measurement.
{"formula": "Ca2TiVO6", "space_group": "C2/m", "property": "magnetic ground state among collinear orders", "method": {"name": "r²SCAN+U (U = 1.4 eV on Ti and 1 eV on V)", "program": "dft", "known_error": "On oxides and halides with a U in our tests, it told rightly whether a magnet has a net moment or is an antiferromagnet in 158 of 184, missed measured ordered moments by 0.3 μB on average, and gave an order to 10 of 11 that really have none. Its competing phases and elements may have used any of our builds. Put on one zero, their energies agreed within 0.13 meV per atom in nine of ten, but about one magnetic run in fifty ended in another state."}, "notes": ["The moments are spins alone, and a site's is that within a sphere whose radius is about 0.4 of its atom's shortest bond.", "A label such as O1 counts that element's sites, in the structure's order.", "A U can give moments to a compound with one d electron that really has none, as it does the metal SrVO₃, and VO₂, whose ions really pair."], "caution": "Some of these results are doubtful; see the notes after them.", "structure": {"cell": {"a": 9.222, "b": 5.422, "c": 5.431, "beta": 125.8}, "sites": [["Ca", "4i", 0.2499, 0, 0.7628], ["Ti", "2a", 0, 0, 0], ["V", "2d", 0, 0.5, 0.5], ["O", "4i", 0.2576, 0, 0.3388], ["O", "8j", 0.0447, 0.2493, 0.7963]], "relaxed_in": "r²SCAN+U (U = 1.4 eV on Ti and 1 eV on V)", "starting_structure": "a calculated one from the Alexandria database"}, "values": {"magnetic_order": "antiferromagnetic", "kind_of_order_is_decided_in_this_method": true, "net_moment_μB_per_formula_unit": 0.0, "site_moments_μB": {"V": [0.76, -0.76], "O1": [0.03, -0.03]}, "list_of_orders": [{"order": "the ground state's order (spins opposed in half of the V–V pairs at 5.36 Å, all at 5.43 Å and none at 7.48 Å)", "energy_meV_per_magnetic_atom": -10.4}, {"order": "spins opposed in half of the V–V pairs at 5.36 Å, all at 5.43 Å and all at 7.48 Å", "energy_meV_per_magnetic_atom": -10.3}, {"order": "spins opposed in half of the V–V pairs at 5.36 Å, half at 5.43 Å and all at 7.48 Å", "energy_meV_per_magnetic_atom": -6.4}, {"order": "parallel spins", "energy_meV_per_magnetic_atom": 0}, {"order": "spins opposed in all of the V–V pairs at 5.36 Å, none at 5.43 Å and none at 7.48 Å", "energy_meV_per_magnetic_atom": 2.8}]}, "ground_state": {"method": "r²SCAN+U", "program": "dft", "energy_above_hull_meV_per_atom": 17}, "notes_on_the_results": {"notes": ["By their coarse meshes of k-points, the list's energies can be several meV off.", "Another structure of this formula, one from Alexandria in space group P2_1/c, lies 11 meV per atom below the crystal.", "Spins are opposed in half of the V–V pairs at 5.35 Å and in half at 5.37 Å. The spins form alternating (1 1 −1) layers, 3.8 Å apart.", "This is the lowest state found from eight collinear starts. The list's distances and energies, per V, are from rougher runs with fewer k-points, on the structure relaxed from parallel spins. With the two compared states relaxed and with the full k-points, this state lies 10.7 meV per V below parallel spins. The list leaves out the state without moments, which lies at +512.", "The electrons with a U may settle in several states, and this is the lowest that a search found in this cell."]}}